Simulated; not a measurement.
{"formula": "CaZnGa3", "space_group": "I4mm", "property": "plasma frequency and Fermi velocity", "method": {"name": "r²SCAN", "program": "The DFT code and BoltzTraP2 26.3.1", "known_error": "In our tests on 28 metals, its plasma frequencies missed the measured ones by 13% in the median and were mostly too high, most of all in the magnets Fe and FeSn, at 1.7 and 2.6 times the measured."}, "notes": ["BoltzTraP2 interpolated the bands from 187 irreducible k-points. The sums over the Fermi surface are at 300 K, without spin–orbit coupling. The plasma frequency is Drude's, unscreened. All electrons are taken to have one mean free path λ, which isn't calculated. Correlations that make electrons heavier are left out."], "structure": {"cell": {"a": 4.155, "c": 11.062}, "sites": [["Ca", "2a", 0, 0, 0], ["Zn", "2a", 0, 0, 0.3892], ["Ga", "2a", 0, 0, 0.61], ["Ga", "4b", 0, 0.5, 0.2528]], "relaxed_in": "r²SCAN", "starting_structure": "a calculated one from the Alexandria database"}, "values": {"plasma_frequency_eV": 5.41, "rms_fermi_velocity_1e5_m_per_s": 10.8, "resistivity_times_mean_free_path_1e-16_ohm_m2": 19.5, "lowest_plasma_frequency_eV": 2.83, "highest_plasma_frequency_eV": 6.32, "resistivity_times_mean_free_path_along_best_axis_1e-16_ohm_m2": 14.8, "resistivity_times_mean_free_path_along_worst_axis_1e-16_ohm_m2": 54.5}, "ground_state": {"method": "r²SCAN", "program": "dft", "energy_above_hull_meV_per_atom": 14, "magnetic_order": "none"}, "notes_on_the_results": {"notes": ["The plasma frequency is 6.32 eV in the ab plane and 2.83 along c, with a root mean square of 5.41. On their own k-mesh, these sums have 0.18 states per eV and atom at the Fermi level.", "The resistivity times λ is 14.8 × 10⁻¹⁶ Ω m² in the ab plane and 54.5 along c, with a harmonic mean of 19.5.", "The remaining notes are on the crystal's structure and ground state.", "The crystal lies 14 meV per atom above another structure of this formula, one from Alexandria in space group I-4m2."]}, "run_times": {"this_property": ["r²SCAN single point with band energies, 3 runs (5 atoms, 512 k-points): from 16 s (bands at 89 k-points) to 26 s (bands at 320 k-points) on 4 vCPUs (AMD EPYC), summing to 65 s.", "BoltzTraP2, band interpolation and Boltzmann transport, 2 runs (5 atoms, 3 bands): 9 s (89 irreducible k-points) and 10 s (187 irreducible k-points) on 4 vCPUs (AMD EPYC).", "Together these used 5.6 vCPU-minutes."]}}